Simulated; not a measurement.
{"formula": "CaSe", "space_group": "Fm-3m", "property": "barrier to an atom's migration", "of": {"atom": "Se", "mechanism": "interstitial", "path": "the easiest"}, "method": {"name": "r²SCAN+rVV10 in a supercell, on paths from nudged elastic bands in the learned potential PET-MAD", "program": "The DFT code, with UPET 0.3.1 and ASE 3.30 for the paths", "known_error": "For insulators' own interstitials we have compared only four barriers with measurements, and plain r²SCAN was 0.2 to 0.4 eV too low for F in three fluorites, and 0.06 for Ag in AgBr."}, "notes": ["The barrier is the least energy, above the lowest form of one isolated interstitial, at which the hops that were found join into an endless path. The energy to make the interstitial, its binding to other defects, and zero-point motion are left out.", "The supercell has 54 atoms and repeats every 12.5 Å, with the crystal's lattice held. The supercell is neutral, but its interstitial may pass charge to the crystal's bands, and a real one may be charged.", "The potential's own figures, the hops' lengths, the neighbours at the saddle and the size corrections come from structures that the learned potential PET-MAD relaxed and DFT didn't. The potential was trained on r²SCAN.", "Each energy has its own size correction, for the strain between the defect and its periodic copies, which the potential finds in a cell of 324 atoms.", "For such a defect a potential can be much farther from DFT than for a simple ion in a salt.", "The search follows a limited number of forms and hops, and can miss a lower path.", "Fixed settings of the search for hops, unless a run says otherwise: BFGS relaxes the defect's forms to 0.015 eV/Å or for 150 steps, whichever comes first. Each hop is first relaxed halfway along, in up to 5 of the roomiest ways past the atoms in between. Only hops that may bear on a barrier, and a few more, get a band, by one of those ways. Another way gets one only if its middle lies below that band's top, so a lower way can be missed. A band starts with 5 to 9 images between its ends, and has springs of 1 eV/Å² and the improved tangent. FIRE moves it to 0.3 eV/Å or for 25 steps, and then, with its top image climbing and looser limits for the others, to 0.04 eV/Å or for 80 steps. A band that passes a resting place is split there. A top image that hasn't settled is then moved on its own, by BFGS. A hop is given up if its ends relax to other places, if over 0.12 eV/Å is left on its top image, or if an atom jumps over 2.2 Å between images. In a larger cell BFGS relaxes each form and saddle to 0.01 eV/Å or for 110 steps, with a saddle kept from moving along its unstable mode, or along its band if none is found. It counts as lost there if its fastest atom's distance to one of its 4 nearest neighbours changes by over 0.3 Å. Any band still running 120 minutes into the search is stopped, and so is any relaxation at 180 minutes.", "Fixed settings of the denser bands in PET-MAD: up to 12 hops that still have no saddle, and may decide the easiest path or the barrier that was asked for, get such bands from two starts, and keep the lower. Those have 7 to 35 images between their ends, whatever number the run has set, and springs of 5 eV/Å². FIRE moves them whole for up to 250 steps, and only then do their top images climb, by BFGS. They are given up 220 minutes into the search, and in this potential the search's other two limits on time are 180 minutes longer than usual.", "Fixed settings of DFT's correction of a hop: it takes up to 10 quasi-Newton steps, which start from the potential's force constants and move no atom over 0.2 Å. They end once the next is predicted to change the energy by under 0.02 eV, or 0.06 after the last that is allowed, and that change is added. A saddle whose first forces reach 0.15 eV/Å (rms) is also tested by a step off it, if any step is left.", "The remaining notes are on the crystal's structure and ground state.", "The gap in r²SCAN+rVV10 is typically 20 to 30% too narrow, by our tests."], "caution": "Some of these results are doubtful; see the notes after them.", "values": {"barrier_eV": 0.19, "path_crosses_the_crystal": "along ⟨110⟩, or along a like direction in a separate row", "hops_calculated_in_DFT": [{"between": "two like forms of the interstitial", "atoms_move_by_Å": [1.85, 1.18, 1.15], "saddle_above_the_lowest_form_eV": 0.19}], "neighbours_of_the_atom_that_moves_farthest": {"at_the_limiting_saddle": "2 Ca at 2.60 Å and 2 Se at 2.55 Å", "nearest_other_atom_there": "Ca at 3.47 Å", "nearest_Ca_there_had_they_not_moved": "2.09 Å"}, "size_correction_in_the_barrier_eV": 0.01, "by_the_learned_potential_alone": {"barrier_eV": 0.24, "energies_along_the_limiting_hop_without_size_correction_eV": [0.0, 0.05, 0.16, 0.24, 0.18, 0.06, 0.0], "limiting_hop_bows_by_Å": 0.0}}, "structure": {"cell": {"a": 5.908}, "sites": [["Ca", "4a", 0, 0, 0], ["Se", "4b", 0.5, 0.5, 0.5]], "relaxed_in": "r²SCAN+rVV10", "starting_structure": "a measured one from the Crystallography Open Database"}, "ground_state": {"method": "r²SCAN+rVV10", "program": "dft", "energy_above_hull_meV_per_atom": 0, "magnetic_order": "none"}, "notes_on_the_results": {"notes": ["As the potential relaxes it, without DFT, the interstitial is a pair of Se atoms 2.33 Å apart, in place of one on a site of Se.", "For the interstitial and the saddle, DFT's energy is that of a structure which the potential relaxed and DFT didn't, since DFT's forces on it were already small.", "The interstitial and the saddle were both started with a spin, and ended with none.", "On the potential's interstitial and saddle, r²SCAN+rVV10 found forces of 0.05 eV/Å (rms), for which the change from relaxing, under 0.02 eV, was only estimated.", "Of 5 candidate hops, the potential has a finished band for 4. The search dropped 1 of the 5 beforehand, for lying over about 5 eV halfway or for sliding to another resting place. With no correction for the cell's size, it has the limiting hop's top at 0.24 eV. The lowest hop that this calculation left to the potential is one in which the interstitial only turns in place, 2 atoms moving by 1.18 and 1.15 Å, with its top at 0.36 eV.", "Joining hops into one network in all three directions takes 0.38 eV, by a calculation that rests partly on structures which only the potential relaxed.", "In the supercell the potential has 0.24 eV for the saddle that limits its own easiest path, and on the same structures, with no atom moved, a second potential, PET-OMat, has 0.14 eV."]}, "run_times": {"this_property": ["The learned potential PET-MAD, relaxations and nudged elastic bands for an interstitial's hops, then single points of the smaller cell in PET-OMat (55 atoms, at least 4 paths, minima and saddles relaxed again with 325 atoms): 3.1 min on 16 vCPUs (AMD EPYC).", "The learned potential PET-MAD, finite-difference Hessian to precondition DFT's steps, 2 runs (55 atoms): 38 to 40 s each on 4 vCPUs (AMD EPYC).", "r²SCAN+rVV10 single point, 2 runs (55 atoms, 1 k-point, spin-polarised): 18 to 19 s each on 16 vCPUs (AMD EPYC).", "Together these used 65 vCPU-minutes."]}}